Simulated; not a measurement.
{"formula": "Y2RhSb", "space_group": "P2_1/m", "property": "orbital make-up of the electronic states", "method": {"name": "r²SCAN, with Löwdin's projections of the states", "program": "our DFT code", "known_error": "In our tests on 61 crystals, our DFT code and VASP agreed within 0.05 eV on a centre and 1 point on a share nine times in ten, but another choice of orbitals often changes a share by 10 to 60% of itself, and typically moves a centre by 0.1 eV, or by 0.3 for an early metal's d and 0.7 for a metal's p."}, "notes": ["Our DFT code projects the states on free atoms' orbitals, made orthogonal by Löwdin's method, and our own script averages over energy, so counts and shares are approximate.", "A shell's centre is the mean energy of the middle 80% of its filled states, over all its element's atoms, and its marks are the means around their 10% and 90% points. Its count includes its share of the bonds, so a formally empty shell has one too.", "Energies are from the Fermi level, and states are counted down to −12 eV, or −17 for Y 4d, Sb 5s and Sb 5p. A shell may have gaps between its marks, so its centre is a mean and needn't be a level. Weight in a distant band can pull a mark far out, and the centre too.", "Densities of states are of both spins, and are converged to about 5%, except beside narrow peaks and in dips. Those at the Fermi level are averaged over about 0.1 eV, so beside a steep edge they take in its tail.", "The rest of the states lies in shells that aren't named, such as most elements' outer s, or in no orbital, as between the atoms. Most metals' empty p shells aren't projected on, so their neighbours' counts and shares take in part of that weight.", "The d shell of Y is wide enough to take in part of the neighbours' states, so its weight in the filled states and at the Fermi level can be too high.", "These states are calculated without spin–orbit coupling, which would split Sb 5p."], "values": {"filled_shells": {"Y 4d": {"electrons_per_atom": 2.0, "centre_eV": -2.17, "lower_mark_eV": -5.6, "upper_mark_eV": -0.6}, "Rh 4d": {"electrons_per_atom": 8.5, "centre_eV": -2.2, "lower_mark_eV": -3.4, "upper_mark_eV": -1.2}, "Sb 5s": {"electrons_per_atom": 1.5, "centre_eV": -9.84, "lower_mark_eV": -10.2, "upper_mark_eV": -7.0}, "Sb 5p": {"electrons_per_atom": 3.8, "centre_eV": -3.02, "lower_mark_eV": -4.5, "upper_mark_eV": -0.8}}, "states_at_the_fermi_level_per_eV_per_atom": 0.2, "mean_states_per_eV_per_atom_in_ranges_from_the_fermi_level": {"−1.5 to 0 eV": 0.73, "−0.3 to 0 eV": 0.2, "0 to 0.3 eV": 0.25, "0 to 1.5 eV": 0.65}, "shares_at_the_fermi_level_percent": {"Y 4d": 38, "Sb 5p": 29, "Rh 4d": 20, "Sb 5s": 1, "the rest": 12}, "states_at_the_fermi_level_per_eV_per_atom_of_its_element": {"Y 4d": 0.15, "Rh 4d": 0.16, "Sb 5s": 0.007, "Sb 5p": 0.24}}, "structure": {"cell": {"a": 6.084, "b": 4.277, "c": 8.128, "beta": 111.74}, "sites": [["Y", "2e", 0.17, 0.25, 0.4015], ["Y", "2e", 0.7472, 0.25, 0.9516], ["Rh", "2e", 0.1286, 0.25, 0.789], ["Sb", "2e", 0.6133, 0.25, 0.2918]], "relaxed_in": "r²SCAN", "starting_structure": "a calculated one from the Alexandria database"}, "ground_state": {"method": "r²SCAN", "program": "our DFT code", "energy_above_hull_meV_per_atom": 64, "magnetic_order": "none"}, "notes_on_the_results": {"notes": ["Within 1.5 eV of the Fermi level the density of states, per eV and atom and averaged over about 0.1 eV, is highest (1.18) at −1.05 eV. It stays above half of that from −2.63 to −0.43 eV, which reaches beyond those 1.5 eV. Within 1.5 eV of the Fermi level it is lowest (0.18) at −0.10 eV."]}, "run_times": {"this_property": ["Our DFT code, r²SCAN single point with density of states (8 atoms, 280 k-points, 1,620-point k-mesh for the density of states): 34 s on 16 vCPUs (AMD EPYC)."]}}